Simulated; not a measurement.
{"formula": "Na2CrH2F8", "space_group": "C2/m", "property": "phonon spectrum", "method": {"name": "harmonic phonons by finite displacements in r²SCAN+U", "program": "The DFT code for the forces and phonopy 4.13 for the interpolation, with our own scripts for the force constants and sums", "known_error": "In our tests of r²SCAN on magnetic insulators, mostly with a U, the highest optical frequency at Γ, without any longitudinal shift, was typically 1% from the measured one and at worst 35% (17 crystals), and the entropy, which lacks the spins' part, up to 22% too low (4)."}, "notes": ["The force constants are from frozen waves at 6 distinct wavevectors, on a superlattice that is at least 10 Å across.", "The LO–TO splitting is from Born charges and ε∞ found by perturbation theory with PBEsol+U, on the crystal as relaxed in PBEsol+U, with a U of 2.8 eV on Cr, so the longitudinal modes and the highest frequency are less sure than the rest.", "The optical frequencies at Γ are without the shift of the longitudinal modes.", "The sums over the modes are given whether or not the crystal survives to each temperature, and leave out anharmonicity, thermal expansion and the spins' part.", "An instability between the calculated wavevectors could be missed, as could a weak one to a uniform strain.", "The Debye temperature is that of a Debye spectrum with the same mean frequency, and can lie far from the usual one, which rests on the sound waves.", "The dispersion's lines are in the reciprocal axes of the conventional cell, and run from Γ up to the wave that doubles the primitive cell. A point with * is interpolated, which is least sure for the lowest branches, and can make a real mode imaginary. At ζ = 0 the longitudinal modes have their shift for that direction.", "Wavevectors q are in the reciprocal axes of the conventional cell.", "The remaining notes are on the crystal's structure and ground state.", "In our tests on five chlorides and bromides, the gap in r²SCAN with a U was up to 1.5 eV too narrow. We have tested no fluoride, whose gap may be several eV too narrow.", "r²SCAN+U can choose the wrong magnetic order, or give one to a crystal that really has none."], "caution": "The crystal's structure or ground state is in some doubt; see the notes after the results.", "structure": {"cell": {"a": 7.347, "b": 7.891, "c": 5.361, "beta": 115.1}, "sites": [["Na", "4g", 0, 0.2622, 0], ["Cr", "2c", 0, 0, 0.5], ["H", "4i", 0.3446, 0, 0.2768], ["F", "4i", 0.142, 0, 0.2784], ["F", "4i", 0.4577, 0, 0.2298], ["F", "8j", 0.1606, 0.1618, 0.7236]], "relaxed_in": "r²SCAN+U (U = 1 eV on Cr)", "starting_structure": "a calculated one from the Materials Project"}, "values": {"has_imaginary_modes": false, "highest_frequency_cm-1": 3325, "optical_frequencies_at_gamma_cm-1": [82, 109, 128, 132, 135, 142, 160, 166, 170, 186, 191, 193, 200, 216, 226, 228, 250, 281, 284, 305, 312, 313, 324, 374, 484, 508, 513, 603, 616, 618, 759, 860, 879, 880, 3180, 3201], "highest_longitudinal_frequency_at_gamma_cm-1": 3320, "frequencies_at_zone_boundary_cm-1": {"q = (1, 0, 0)": [65, 84, 87, 89, 96, 113, 128, 140, 147, 151, 157, 177, 195, 195, 207, 210, 216, 220, 234, 255, 272, 277, 307, 308, 311, 331, 378, 498, 500, 510, 616, 644, 646, 768, 847, 888, 904, 3183, 3218], "q = (0, 0, 1/2)": [67, 73, 79, 82, 91, 110, 133, 142, 142, 154, 161, 162, 174, 194, 207, 220, 222, 229, 245, 262, 267, 287, 299, 309, 310, 330, 380, 488, 499, 520, 616, 619, 646, 813, 851, 877, 893, 3187, 3201], "q = (1/2, 1/2, 0)": [72, 80, 88, 101, 107, 108, 125, 139, 145, 153, 164, 170, 183, 186, 198, 204, 219, 227, 232, 247, 276, 279, 305, 311, 316, 325, 386, 482, 516, 539, 610, 617, 676, 777, 862, 880, 900, 3198, 3228], "q = (1/2, 1/2, 1/2)": [75, 85, 86, 96, 97, 116, 119, 133, 150, 156, 167, 169, 175, 179, 197, 212, 218, 224, 238, 255, 275, 285, 296, 310, 311, 322, 384, 486, 516, 550, 616, 616, 658, 763, 854, 880, 893, 3177, 3246], "q = (1, 0, 1/2)": [83, 86, 101, 106, 106, 116, 117, 122, 134, 143, 144, 178, 189, 189, 200, 207, 213, 220, 246, 273, 274, 274, 292, 309, 310, 321, 382, 519, 520, 524, 615, 617, 622, 778, 855, 870, 884, 3198, 3212]}, "dispersion_cm-1": {"(ζ, 0, 0)": {"ζ = 0": [0, 0, 0, 82, 109, 130, 132, 135, 142, 166, 170, 175, 186, 193, 193, 215, 216, 226, 228, 255, 281, 284, 307, 312, 313, 324, 379, 484, 513, 557, 603, 618, 670, 806, 860, 879, 880, 3201, 3267], "ζ = 1/2*": [60, 64, 89, 105, 107, 113, 126, 135, 139, 160, 163, 174, 183, 198, 202, 208, 211, 222, 232, 246, 277, 279, 305, 311, 312, 327, 385, 483, 504, 549, 617, 625, 660, 792, 854, 880, 899, 3191, 3249], "ζ = 1": [65, 84, 87, 89, 96, 113, 128, 140, 147, 151, 157, 177, 195, 195, 207, 210, 216, 220, 234, 255, 272, 277, 307, 308, 311, 331, 378, 498, 500, 510, 616, 644, 646, 768, 847, 888, 904, 3183, 3218]}, "(0, ζ, 0)": {"ζ = 0": [0, 0, 0, 82, 109, 128, 135, 142, 145, 160, 166, 170, 186, 191, 200, 211, 216, 227, 250, 250, 281, 284, 305, 312, 317, 324, 374, 484, 508, 513, 616, 618, 687, 759, 860, 880, 918, 3180, 3201], "ζ = 1/2*": [35, 57, 81, 91, 98, 120, 128, 141, 150, 158, 161, 176, 190, 194, 198, 201, 216, 230, 244, 253, 275, 282, 307, 309, 316, 326, 376, 491, 494, 522, 617, 624, 670, 762, 858, 884, 909, 3181, 3209], "ζ = 1": [65, 84, 87, 89, 96, 113, 128, 140, 147, 151, 157, 177, 195, 195, 207, 210, 216, 220, 234, 255, 272, 277, 307, 308, 311, 331, 378, 498, 500, 510, 616, 644, 646, 768, 847, 888, 904, 3183, 3218]}, "(0, 0, ζ)": {"ζ = 0": [0, 0, 0, 82, 109, 128, 132, 135, 142, 166, 170, 178, 186, 193, 200, 216, 226, 228, 241, 254, 281, 284, 305, 312, 313, 324, 376, 484, 510, 513, 603, 618, 663, 814, 860, 879, 880, 3188, 3201], "ζ = 1/4*": [39, 48, 77, 80, 101, 110, 128, 134, 140, 163, 164, 173, 180, 196, 206, 219, 225, 233, 239, 253, 280, 283, 300, 311, 312, 327, 378, 486, 505, 515, 612, 617, 655, 813, 855, 878, 887, 3188, 3201], "ζ = 1/2": [67, 73, 79, 82, 91, 110, 133, 142, 142, 154, 161, 162, 174, 194, 207, 220, 222, 229, 245, 262, 267, 287, 299, 309, 310, 330, 380, 488, 499, 520, 616, 619, 646, 813, 851, 877, 893, 3187, 3201]}}, "density_of_states": {"bin_width_cm-1": 200, "percent_of_modes": [37, 32, 8, 10, 8, 0, 0, 0, 0, 0, 0, 0, 0, 0, 0, 3, 3]}, "mean_frequency_cm-1": 476, "mean_frequency_by_element_cm-1": {"Na": 173, "Cr": 380, "H": 1562, "F": 293}, "debye_temperature_of_the_mean_frequency_K": 914, "widest_gap_cm-1": 2259, "branch_groups": [{"branches": 26, "range_cm-1": [0, 331], "kinetic_energy_percent": {"F": 71, "Na": 23}}, {"branches": 1, "range_cm-1": [374, 386], "kinetic_energy_percent": {"F": 80, "Cr": 18}}, {"branches": 6, "range_cm-1": [480, 687], "kinetic_energy_percent": {"F": 75, "Cr": 22}}, {"branches": 1, "range_cm-1": [759, 829], "kinetic_energy_percent": {"H": 87}}, {"branches": 3, "range_cm-1": [847, 918], "kinetic_energy_percent": {"H": 94}}, {"branches": 2, "range_cm-1": [3177, 3325], "kinetic_energy_percent": {"H": 95}}], "zero_point_energy_meV_per_atom": 88.6, "vibrational_free_energy_meV_per_atom": {"50 K": 88, "100 K": 86, "200 K": 75, "298 K": 56, "600 K": -37, "1000 K": -214}, "vibrational_entropy_J_per_K_mol_atoms": {"50 K": 1.7, "100 K": 6.2, "200 K": 15.1, "298 K": 21.9, "600 K": 36.3, "1000 K": 47.9}, "isochoric_heat_capacity_J_per_K_mol_atoms": {"50 K": 3.8, "100 K": 9.6, "200 K": 15.7, "298 K": 18.7, "600 K": 22.0, "1000 K": 23.3}, "isochoric_specific_heat_at_298_K_J_per_g_K": 0.965, "mean_on_site_force_constant_N_per_m": {"Na": 46, "Cr": 609, "H": 220, "F": 172}, "rms_displacement_along_one_axis_at_298_K_Å": {"Na": 0.132, "Cr": 0.095, "H": 0.169, "F": 0.132}, "rms_displacement_along_one_axis_at_0_K_Å": {"Na": 0.069, "Cr": 0.042, "H": 0.136, "F": 0.069}, "rms_displacement_by_axis_at_298_K_Å": {"Na": {"a": 0.124, "b": 0.132, "c": 0.131}, "Cr": {"a": 0.095, "b": 0.098, "c": 0.091}, "H": {"a": 0.141, "b": 0.185, "c": 0.158}, "F": {"a": 0.121, "b": 0.138, "c": 0.131}}}, "ground_state": {"method": "r²SCAN+U", "program": "dft", "energy_above_hull_meV_per_atom": 0, "magnetic_order": "ferromagnetic", "kind_of_order_is_decided_in_this_method": false}, "notes_on_the_results": {"notes": ["The zone's boundary is listed only where a wave doubles the cell. The softest mode there has 67% of its kinetic energy on F, 20% on Cr and 12% on Na. F moves furthest.", "The forces are those of its calculated ferromagnetic order at 0 K.", "The remaining notes are on the crystal's structure and ground state.", "The magnetic order is undecided, since the lowest states are too close to rank with confidence.", "The gap depends on the order: in r²SCAN+U and on the same k-points, another state, with opposed spins and no net moment, has a gap that is 0.07 eV wider."]}, "run_times": {"this_property": ["r²SCAN+U single point, 106 runs (spin-polarised): from 12 s (13 atoms, 192 k-points) to 46 s (26 atoms, 96 k-points) on 16 vCPUs (AMD EPYC), summing to 58 min.", "PBEsol+U single point, 4 runs (13 atoms, spin-polarised): from 7 s to 10 s (both of those: 75 k-points) on 4 vCPUs (AMD EPYC), summing to 32 s.", "PBEsol+U single point (13 atoms, 288 k-points, spin-polarised): 10 s on 16 vCPUs (AMD EPYC).", "PBEsol+U search for the lowest filling of the orbitals, 2 runs (13 atoms, 18 k-points, spin-polarised, light settings): 4 to 37 s each on 4 vCPUs (AMD EPYC).", "PBEsol+U relaxation (13 atoms, 75 k-points, spin-polarised, 7 steps): 11 s on 16 vCPUs (AMD EPYC).", "PBEsol+U single point with band energies, 2 runs (13 atoms, 288 k-points, spin-polarised): 13 s (bands at 125 k-points) and 14 s (bands at 44 k-points) on 16 vCPUs (AMD EPYC).", "PBEsol+U DFPT permittivity and Born charges with their ground state (13 atoms, 160 k-points, further k-points of its own for the field's response, spin-polarised): 30 s on 16 vCPUs (AMD EPYC).", "phonopy, phonon spectrum and thermal properties from given force constants (13 atoms): 12 s on 4 vCPUs (Intel Xeon).", "phonopy, phonon density of states from given force constants (13 atoms): 5 s on 4 vCPUs (Intel Xeon).", "phonopy, phonon dispersion from given force constants (13 atoms): 2 s on 4 vCPUs (AMD EPYC).", "Together these used 16 vCPU-hours."]}}